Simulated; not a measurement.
{"material": "Bi(0001) on Sr₂TiO₄(001) (K₂NiF₄ structure)", "family": "metal films on oxides and halides", "design": {"metal": "Bi(0001)", "substrate": "Sr2TiO4(001)"}, "interface": "Bi(0001) on Sr₂TiO₄(001) (K₂NiF₄ structure)", "metal_structure": "α-arsenic", "model": "A clean film on a clean face, at 0 K. It is strained to a common cell with at least six of its atoms to a layer, and never to a smaller one or a multiple of that, even where the two lattices match, so it usually meets the face at many different sites. The work of adhesion is the work to part them, or twice the metal's surface energy if that is less. The contact angle follows from it by the Young–Dupré equation.", "method": "r²SCAN+rVV10 with PAW, in the DFT code. The learned potential PET-MAD searched for the face's reconstruction and the film's placing, and DFT relaxed the lowest that it found, with the ceramic's lower half held and the film's outer layers rigid. There is no dipole correction. Each material's crystal, the ceramic's surface energy and the metal's were calculated once beforehand, and aren't among this design's timed runs. The crystals are from the DFT code, and a surface energy whose method isn't given above is from the DFT code.", "check_against_measurements": {"summary": "The work of adhesion was compared with published wetting, mostly read at second hand (Harding 1970, Ogino 1973, Li 1992, Gladkikh 2015, and others). Nearly all is of liquid drops, whose works were divided by 0.78, the median ratio of the liquids' measured tensions to the calculated surface energies. On 46 pairs, changes were 0.73 J/m² off, against 0.84 for predicting none, but changes of substrate alone were no better than predicting none, and Fe, Co and Ni on silica came out about 1 J/m² too low. So the least change is supported only for a change of metal. A single contact angle, fitted to all pairs, does better, at 0.60. Pairs that reacted in the laboratory were left out, though some are allowed here, such as Ti on MgO. The angle was not scored, and the height and the barrier are unchecked. Three pairs that were found later, on Y₂O₃ and BaTiO₃, were missed by 0.4 to 0.6 J/m², and leave those figures nearly as they are. Only 16 of the listed crystals were compared, so the rest are unchecked, as are films of Sb, Bi and compounds.", "properties": {"work of adhesion": {"bar": "missed, with an error in a change of 0.73 J/m² where at most 0.45 was allowed, and 73% of signs right where 80% were needed", "least_change_taken_as_resolved": "0.8 J/m²"}}, "failed": {"a work of adhesion's change between two substrates": "an error in a change of 0.68 J/m², against a bar of 0.45 and 0.60 for predicting no change"}}, "warnings": ["There is no Hubbard U, and no spin unless the metal is a magnet, so electrons that pass to the oxide's cations are poorly described.", "There is no spin–orbit coupling, which weakens the bonds of metallic bismuth, and lowers the conduction edge of a compound of lead or bismuth."], "work_of_adhesion_J_per_m2": 0.41, "work_to_part_J_per_m2": 0.41, "work_to_part_before_sides_relax_J_per_m2": 0.54, "work_to_part_by_PET_MAD_J_per_m2": 0.21, "given_back_as_sides_relax_J_per_m2": {"film": 0.03, "ceramic": 0.09}, "contact_angle_degrees": 71, "metal_surface_energy_J_per_m2": 0.31, "ceramic_surface_energy_mean_of_both_faces_J_per_m2": 0.91, "first_layer_above_highest_ceramic_atom_angstrom": 2.61, "first_layer_to_nearest_ceramic_atom": {"Bi–O": {"least_angstrom": 2.31, "mean_angstrom": 3.12, "film_atoms": 6, "film_atoms_near_the_least": 1, "near_means_within_angstrom": 0.35}, "Bi–Sr": {"least_angstrom": 3.57, "mean_angstrom": 3.68, "film_atoms": 6, "film_atoms_near_the_least": 6, "near_means_within_angstrom": 0.35}, "Bi–Ti": {"least_angstrom": 4.74, "mean_angstrom": 5.03, "film_atoms": 6, "film_atoms_near_the_least": 3, "near_means_within_angstrom": 0.35}}, "in_the_top_angstrom_of_a_cell_of_the_bare_face": "1 O and 1 Sr", "area_angstrom2": 105.1, "film_principal_strains": [0.0373, -0.0458], "angle_as_laid_between_film_shortest_in_plane_bond_and_face_shortest_repeat_degrees": 0.0, "k_mesh": [3, 2, 1], "electron_barrier_with_HSE06_edges_eV": 1.26, "ceramic_HSE06_gap_on_its_mesh_eV": 3.53, "barrier_range_over_the_middle_atoms_eV": 1.05, "barrier_definition": "The bulk's HSE06 conduction edge, lined up on the electrostatic potential at the slab's middle atoms, less the slab's r²SCAN+rVV10 Fermi level. The range is the span of those atoms' line-ups. That span is between single sites of a thin, relaxed slab, and isn't the mean's error. In 173 test designs the innermost atoms alone moved the mean by at most about 0.25 eV.", "crystals": ["Sr₂TiO₄ is indexed in I4/mmm, with a = 3.875 Å, c = 12.558 Å, as DFT relaxed it. It started from the Crystallography Open Database's entry 1517788, which PET-MAD relaxed first.", "Bi is indexed in R-3m, with a = 4.521 Å, c = 12.034 Å, as DFT relaxed it. It started from the Crystallography Open Database's entry 9009658, which PET-MAD relaxed first."], "structure_relaxed_by_PET_MAD": {"cell_angstrom": [[3.875, 7.75, 0.0], [-11.625, 3.875, 0.0], [0.0, 0.0, 34.58]], "elements": ["O", "O", "O", "O", "O", "O", "O", "Sr", "Sr", "Sr", "Sr", "Sr", "Sr", "Sr", "Ti", "Ti", "Ti", "Ti", "Ti", "Ti", "Ti", "O", "O", "O", "O", "O", "O", "O", "O", "O", "O", "O", "O", "O", "O", "Sr", "Sr", "Sr", "Sr", "Sr", "Sr", "Sr", "O", "O", "O", "O", "O", "O", "O", "O", "O", "O", "O", "O", "O", "O", "Sr", "Sr", "Sr", "Sr", "Sr", "Sr", "Sr", "Ti", "Ti", "Ti", "Ti", "Ti", "Ti", "Ti", "O", "O", "O", "O", "O", "O", "O", "O", "O", "O", "O", "O", "O", "O", "Sr", "Sr", "Sr", "Sr", "Sr", "Sr", "Sr", "O", "O", "O", "O", "O", "O", "O", "Bi", "Bi", "Bi", "Bi", "Bi", "Bi", "Bi", "Bi", "Bi", "Bi", "Bi", "Bi", "Bi", "Bi", "Bi", "Bi", "Bi", "Bi", "Bi", "Bi", "Bi", "Bi", "Bi", "Bi", "Bi", "Bi", "Bi", "Bi", "Bi", "Bi", "Bi", "Bi", "Bi", "Bi", "Bi", "Bi"], "positions_angstrom": [[-7.748, 3.878, 5.5], [-7.748, 7.753, 5.5], [-3.874, 3.878, 5.5], [-3.874, 7.753, 5.5], [0.001, 0.003, 5.5], [0.001, 3.878, 5.5], [0.001, 7.753, 5.5], [-5.816, 5.809, 5.659], [-5.816, 9.684, 5.659], [-1.941, 5.809, 5.659], [-1.941, 9.684, 5.659], [-9.691, 5.809, 5.659], [1.934, 5.809, 5.659], [-1.941, 1.934, 5.659], [-7.751, 3.873, 7.447], [-7.751, 7.748, 7.447], [-3.876, 3.873, 7.447], [-3.876, 7.748, 7.447], [-7.751, 11.623, 7.447], [-0.001, 3.873, 7.447], [-0.001, 7.748, 7.447], [-5.814, 3.872, 7.456], [-5.814, 7.747, 7.456], [-1.939, 3.872, 7.456], [-1.939, 7.747, 7.456], [-9.689, 3.872, 7.456], [1.936, 3.872, 7.456], [1.936, 7.747, 7.456], [-7.754, 5.811, 7.457], [-7.754, 9.686, 7.457], [-3.879, 5.811, 7.457], [-3.879, 9.686, 7.457], [-0.004, 1.936, 7.457], [-0.004, 5.811, 7.457], [-3.879, 1.936, 7.457], [-5.812, 5.812, 9.307], [-5.812, 9.687, 9.307], [-1.938, 5.812, 9.307], [-5.812, 1.938, 9.307], [-9.687, 5.812, 9.307], [1.938, 5.812, 9.307], [-1.938, 1.938, 9.307], [-7.75, 3.875, 9.466], [-7.75, 7.75, 9.466], [-3.875, 3.875, 9.466], [-3.875, 7.75, 9.466], [0.0, 0.0, 9.466], [0.0, 3.875, 9.466], [0.0, 7.75, 9.466], [-5.804, 5.808, 11.781], [-5.807, 9.681, 11.783], [-1.931, 5.81, 11.783], [-5.806, 1.93, 11.784], [-9.679, 5.807, 11.78], [1.941, 5.809, 11.783], [-1.932, 1.931, 11.782], [-7.746, 3.877, 11.954], [-7.748, 7.753, 11.954], [-3.872, 3.877, 11.955], [-3.871, 7.751, 11.956], [0.001, 0.001, 11.954], [0.0, 3.88, 11.954], [0.001, 7.751, 11.956], [-5.809, 5.819, 13.819], [-5.812, 9.69, 13.82], [-1.936, 5.82, 13.825], [-5.813, 1.939, 13.822], [-9.684, 5.817, 13.814], [1.938, 5.818, 13.823], [-1.936, 1.939, 13.819], [-7.742, 5.811, 13.794], [-7.745, 9.685, 13.8], [-3.869, 5.812, 13.798], [-3.87, 9.683, 13.801], [0.008, 1.934, 13.794], [0.004, 5.812, 13.801], [-3.869, 1.932, 13.802], [-5.806, 3.872, 13.797], [-5.808, 7.747, 13.801], [-1.931, 3.872, 13.797], [-1.932, 7.748, 13.806], [-9.681, 3.872, 13.795], [1.942, 3.872, 13.796], [1.943, 7.746, 13.801], [-7.746, 3.887, 15.624], [-7.758, 7.756, 15.636], [-3.877, 3.878, 15.621], [-3.879, 7.76, 15.652], [0.011, 0.009, 15.634], [0.0, 3.872, 15.622], [0.007, 7.761, 15.651], [-5.8, 5.806, 15.742], [-5.81, 9.682, 15.742], [-1.934, 5.804, 15.746], [-1.932, 9.682, 15.744], [-9.672, 5.803, 15.736], [1.941, 5.803, 15.743], [-1.921, 1.928, 15.739], [-1.877, 7.214, 19.131], [0.054, 11.13, 19.24], [-4.485, 11.13, 19.205], [-8.985, 11.094, 19.165], [-2.538, 14.964, 19.162], [-7.044, 14.989, 19.22], [0.314, 8.519, 20.754], [2.275, 12.437, 20.808], [-2.273, 12.421, 20.813], [-6.804, 12.41, 20.805], [-4.189, 8.527, 20.736], [-4.818, 16.293, 20.789], [0.844, 5.933, 23.456], [2.782, 9.808, 23.456], [-1.739, 9.808, 23.456], [-6.26, 9.808, 23.456], [0.199, 13.683, 23.456], [-4.322, 13.683, 23.456], [-1.524, 7.225, 25.069], [0.414, 11.1, 25.069], [-4.107, 11.1, 25.069], [-8.628, 11.1, 25.069], [-2.169, 14.975, 25.069], [-6.69, 14.975, 25.069], [0.629, 8.517, 27.467], [2.567, 12.392, 27.467], [-1.954, 12.392, 27.467], [-6.475, 12.392, 27.467], [-3.892, 8.517, 27.467], [-4.537, 16.266, 27.467], [0.844, 5.933, 29.08], [2.782, 9.808, 29.08], [-1.739, 9.808, 29.08], [-6.26, 9.808, 29.08], [0.199, 13.683, 29.08], [-4.322, 13.683, 29.08]]}, "structure_relaxed_by_DFT": {"cell_angstrom": [[3.875, 7.75, 0.0], [-11.625, 3.875, 0.0], [0.0, 0.0, 34.58]], "elements": ["O", "O", "O", "O", "O", "O", "O", "Sr", "Sr", "Sr", "Sr", "Sr", "Sr", "Sr", "Ti", "Ti", "Ti", "Ti", "Ti", "Ti", "Ti", "O", "O", "O", "O", "O", "O", "O", "O", "O", "O", "O", "O", "O", "O", "Sr", "Sr", "Sr", "Sr", "Sr", "Sr", "Sr", "O", "O", "O", "O", "O", "O", "O", "O", "O", "O", "O", "O", "O", "O", "Sr", "Sr", "Sr", "Sr", "Sr", "Sr", "Sr", "Ti", "Ti", "Ti", "Ti", "Ti", "Ti", "Ti", "O", "O", "O", "O", "O", "O", "O", "O", "O", "O", "O", "O", "O", "O", "Sr", "Sr", "Sr", "Sr", "Sr", "Sr", "Sr", "O", "O", "O", "O", "O", "O", "O", "Bi", "Bi", "Bi", "Bi", "Bi", "Bi", "Bi", "Bi", "Bi", "Bi", "Bi", "Bi", "Bi", "Bi", "Bi", "Bi", "Bi", "Bi", "Bi", "Bi", "Bi", "Bi", "Bi", "Bi", "Bi", "Bi", "Bi", "Bi", "Bi", "Bi", "Bi", "Bi", "Bi", "Bi", "Bi", "Bi"], "positions_angstrom": [[-7.748, 3.878, 5.5], [-7.748, 7.753, 5.5], [-3.874, 3.878, 5.5], [-3.874, 7.753, 5.5], [0.001, 0.003, 5.5], [0.001, 3.878, 5.5], [0.001, 7.753, 5.5], [-5.816, 5.809, 5.659], [-5.816, 9.684, 5.659], [-1.941, 5.809, 5.659], [-1.941, 9.684, 5.659], [-9.691, 5.809, 5.659], [1.934, 5.809, 5.659], [-1.941, 1.934, 5.659], [-7.751, 3.873, 7.447], [-7.751, 7.748, 7.447], [-3.876, 3.873, 7.447], [-3.876, 7.748, 7.447], [-7.751, 11.623, 7.447], [-0.001, 3.873, 7.447], [-0.001, 7.748, 7.447], [-5.814, 3.872, 7.456], [-5.814, 7.747, 7.456], [-1.939, 3.872, 7.456], [-1.939, 7.747, 7.456], [-9.689, 3.872, 7.456], [1.936, 3.872, 7.456], [1.936, 7.747, 7.456], [-7.754, 5.811, 7.457], [-7.754, 9.686, 7.457], [-3.879, 5.811, 7.457], [-3.879, 9.686, 7.457], [-0.004, 1.936, 7.457], [-0.004, 5.811, 7.457], [-3.879, 1.936, 7.457], [-5.812, 5.812, 9.307], [-5.812, 9.687, 9.307], [-1.938, 5.812, 9.307], [-5.812, 1.938, 9.307], [-9.687, 5.812, 9.307], [1.938, 5.812, 9.307], [-1.938, 1.938, 9.307], [-7.75, 3.875, 9.466], [-7.75, 7.75, 9.466], [-3.875, 3.875, 9.466], [-3.875, 7.75, 9.466], [0.0, 0.0, 9.466], [0.0, 3.875, 9.466], [0.0, 7.75, 9.466], [-5.746, 5.814, 11.775], [-5.811, 9.68, 11.762], [-1.938, 5.817, 11.77], [-5.799, 1.902, 11.772], [-9.679, 5.819, 11.761], [1.899, 5.815, 11.773], [-1.937, 1.975, 11.774], [-7.753, 3.873, 11.925], [-7.744, 7.76, 11.922], [-3.908, 3.829, 11.922], [-3.908, 7.808, 11.919], [0.015, 0.012, 11.925], [0.044, 3.83, 11.919], [0.046, 7.809, 11.924], [-5.805, 5.826, 13.77], [-5.812, 9.702, 13.796], [-1.93, 5.825, 13.612], [-5.81, 1.943, 13.817], [-9.674, 5.823, 13.789], [1.944, 5.825, 13.771], [-1.925, 1.946, 13.82], [-7.725, 5.818, 13.745], [-7.759, 9.697, 13.755], [-3.83, 5.822, 13.826], [-3.876, 9.689, 13.773], [0.016, 1.949, 13.772], [-0.024, 5.823, 13.798], [-3.866, 1.944, 13.788], [-5.801, 3.872, 13.755], [-5.805, 7.751, 13.772], [-1.93, 3.913, 13.826], [-1.93, 7.725, 13.824], [-9.68, 3.879, 13.763], [1.946, 3.882, 13.766], [1.945, 7.76, 13.762], [-7.728, 3.905, 15.595], [-7.757, 7.769, 15.599], [-3.881, 3.895, 15.586], [-3.888, 7.776, 15.608], [0.025, 0.022, 15.605], [0.004, 3.906, 15.594], [0.019, 7.754, 15.62], [-5.781, 5.789, 15.709], [-5.852, 9.677, 15.705], [-1.874, 5.82, 16.044], [-1.955, 9.694, 15.712], [-9.625, 5.805, 15.701], [1.908, 5.808, 15.71], [-1.902, 1.922, 15.71], [-1.998, 5.963, 18.345], [0.047, 10.0, 18.759], [-4.513, 10.045, 18.766], [-8.961, 9.958, 18.646], [-2.556, 13.847, 18.682], [-7.041, 13.809, 18.747], [0.225, 7.284, 20.119], [2.304, 11.263, 20.315], [-2.256, 11.292, 20.373], [-6.828, 11.26, 20.4], [-4.228, 7.436, 20.259], [-4.846, 15.159, 20.328], [0.701, 4.852, 22.77], [2.639, 8.727, 22.77], [-1.882, 8.727, 22.77], [-6.403, 8.727, 22.77], [0.056, 12.602, 22.77], [-4.465, 12.602, 22.77], [-1.667, 6.144, 24.383], [0.271, 10.018, 24.383], [-4.25, 10.018, 24.383], [-8.771, 10.018, 24.383], [-2.312, 13.893, 24.383], [-6.833, 13.893, 24.383], [0.486, 7.435, 26.781], [2.424, 11.31, 26.781], [-2.097, 11.31, 26.781], [-6.618, 11.31, 26.781], [-4.035, 7.435, 26.781], [-4.68, 15.185, 26.781], [0.701, 4.852, 28.394], [2.639, 8.727, 28.394], [-1.882, 8.727, 28.394], [-6.403, 8.727, 28.394], [0.056, 12.602, 28.394], [-4.465, 12.602, 28.394]]}, "notes_on_the_results": {"warnings": ["The ceramic's top, from which the height is taken, is at its highest O, and 0.32 Å above the bare face's. Of the atoms in its outer 1 Å, 1 of 7 O has risen by 0.32 Å. The rest have kept their heights within 0.1 Å."]}, "run_times": ["search of a film's placings with PET-MAD (134 atoms): 92 s on 16 vCPUs (AMD EPYC).", "r²SCAN+rVV10 relaxation of a slab, 5 runs (36 to 134 atoms): 37 to 852 s each on 16 vCPUs (AMD EPYC, Intel Xeon).", "r²SCAN+rVV10 relaxation of a joined cell (134 atoms): 856 s on 16 vCPUs (AMD EPYC).", "r²SCAN+rVV10 relaxation of a bare slab, 2 runs (98 atoms): 82 to 458 s each on 16 vCPUs (AMD EPYC).", "r²SCAN+rVV10 relaxation of a bare film in the DFT code, 2 runs (36 atoms): 103 to 111 s each on 16 vCPUs (AMD EPYC, Intel Xeon).", "r²SCAN+rVV10 single point of a crystal (7 atoms): 15 s on 16 vCPUs (Intel Xeon).", "HSE06 single point of a crystal (7 atoms): 35 s on 16 vCPUs (Intel Xeon).", "r²SCAN+rVV10 single point of a joined cell (134 atoms): 136 s on 16 vCPUs (Intel Xeon)."]}